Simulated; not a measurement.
{"formula": "GeSi7O16", "space_group": "P3_121", "property": "vacancy", "of": {"defect": "Ge vacancy", "charge": 0}, "method": {"name": "r²SCAN supercell, relaxed in a fixed cell", "program": "dft", "known_error": "In 25 pure metals the vacancy's energy was 0.3 eV from the measured one on average and up to 1.1 eV off, and five vacancies other than O's in compounds with a gap were 0.2 to 1.1 eV too low; no alloy or metallic compound was checked, and of magnetic compounds only two oxides, whose O vacancies were 0.3 and 0.9 eV too high."}, "notes": ["It is in a supercell of 72 atoms that repeats every 9.9 Å.", "In the compound the chemical potential of Ge is at most its element's, and wherever it is lower, the vacancy costs less by as much.", "Only the neutral defect was calculated, though in a crystal with a gap a charged one may cost less.", "The remaining notes are on the crystal's structure and ground state.", "The gap in r²SCAN is typically 20 to 30% too narrow, by our tests."], "caution": "Some of these results are doubtful; see the notes after them.", "values": {"formation_energy_with_its_atom_put_in_its_element_eV": 10.94, "element_as": "Ge (space group Fd-3m)", "change_of_net_moment_muB": 0.0}, "structure": {"cell": {"a": 9.863, "c": 10.869}, "sites": [["Ge", "3a", 0.2342, 0, "1/3"], ["Si", "3a", 0.7353, 0, "1/3"], ["Si", "3b", 0.236, 0, "5/6"], ["Si", "3b", 0.7286, 0, "5/6"], ["Si", "6c", 0.2319, 0.5015, 0.3364], ["Si", "6c", 0.2345, 0.501, 0.8372], ["O", "6c", 0.0569, 0.8515, 0.28], ["O", "6c", 0.0657, 0.3689, 0.7857], ["O", "6c", 0.0721, 0.3667, 0.2747], ["O", "6c", 0.0735, 0.8663, 0.7739], ["O", "6c", 0.1336, 0.7057, 0.6092], ["O", "6c", 0.1417, 0.7081, 0.1136], ["O", "6c", 0.2057, 0.6379, 0.3937], ["O", "6c", 0.2106, 0.6373, 0.8961]], "relaxed_in": "r²SCAN", "starting_structure": "an ordered model of a disordered alloy, made by putting other elements into a structure from the Materials Project or the Crystallography Open Database and relaxing it with the learned potential PET-OMat"}, "ground_state": {"method": "r²SCAN", "program": "dft", "energy_above_hull_meV_per_atom": 13, "magnetic_order": "none"}, "notes_on_the_results": {"notes": ["With no atom moved, it would take 15.66 eV in a run without spin, and perhaps far less with spin.", "Relaxing moves the nearest atoms: 4 O by 0.07 to 0.41 Å inwards. That counts only the distance from the site, and the whole move is up to 0.93 Å. The distances that shorten by 0.4 Å or more, to under 3.6 Å, are 2 O–O from 2.84 to 1.47 Å, 2 O–Si from 3.56 to 2.57 Å, 2 O–Si from 4.08 to 2.80 Å, 1 O–O from 2.82 to 2.38 Å, 2 O–O from 4.07 to 3.09 Å, 2 O–O from 4.19 to 3.17 Å and 2 more, which may include new bonds.", "The crystal's gap in r²SCAN is 6.07 eV, and the vacancy leaves 2.0 electrons in it, about 0.4 eV above the valence band, and 6.0 electrons in it, about 0.9 eV above the valence band, and 4.0 empty states in it, about 5.6 eV above the valence band.", "A learned potential (PET-OMat) gave DFT its first guess. It also pushed the atoms around this vacancy to look for other minima, and the lowest that it reached in that way led DFT to the same energy as another starting structure. From the undistorted crystal, DFT reached the same energy. Six further starting structures for DFT had a new bond or two between the vacancy's anions. Those gave no clearly lower form. Also relaxed: the same site from a starting structure with bonded anions, 0.74 eV higher (its largest move is O's 1.75 Å, its shortest new contact is O–O at 1.20 Å and its highest filled level lies about 0.9 eV above the valence band); the same site from a starting structure with bonded anions, 1.09 eV higher (its largest move is O's 1.56 Å, its shortest new contact is O–O at 1.49 Å and its highest filled level lies about 1.4 eV above the valence band); the same site from a starting structure with bonded anions, 1.26 eV higher (its largest move is O's 1.09 Å, its shortest new contact is O–O at 1.43 Å and its highest filled level lies about 0.6 eV above the valence band); the same site from a starting structure with bonded anions, 1.41 eV higher; the same site from a starting structure with bonded anions, 2.06 eV higher."]}, "run_times": {"this_property": ["The learned potential PET-OMat, relaxations of a supercell with a vacancy (71 atoms, 1 defect position): 86 s on 16 vCPUs (Intel Xeon).", "r²SCAN relaxation in a fixed cell, 12 runs (9 k-points): from 25 s (71 atoms, 8 steps) to 84 s (71 atoms, 24 steps) on 16 vCPUs (AMD EPYC), summing to 10 min.", "r²SCAN single point, 24 runs: from 17 s (72 atoms, 18 k-points) to 40 s (71 atoms, 9 k-points, spin-polarised) on 16 vCPUs (AMD EPYC), summing to 11 min.", "r²SCAN single point (72 atoms, 9 k-points): 26 s on 4 vCPUs (AMD EPYC).", "Together these used 6.1 vCPU-hours.", "Its runs, timed or not, include those on the perfect crystal, but not any shared ones behind its element's energy."]}}